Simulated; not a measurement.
{"formula": "Ba3Si2N2", "space_group": "P2_1/m", "property": "orbital make-up of the electronic states", "method": {"name": "r²SCAN+rVV10, with Löwdin's projections of the states", "program": "our DFT code", "known_error": "In our tests on 61 crystals, our DFT code and VASP agreed within 0.05 eV on a centre and 1 point on a share nine times in ten, but another choice of orbitals often changes a share by 10 to 60% of itself, and typically moves a centre by 0.1 eV, or by 0.3 for an early metal's d and 0.7 for a metal's p."}, "notes": ["Our DFT code projects the states on free atoms' orbitals, made orthogonal by Löwdin's method, and our own script averages over energy, so counts and shares are approximate.", "A shell's centre is the mean energy of the middle 80% of its filled states, over all its element's atoms, and its marks are the means around their 10% and 90% points. Its count includes its share of the bonds, so a formally empty shell has one too.", "What a shell has below the lowest energy that is counted, as in the 2s bands of N, O and F, is left out, so its count can be short.", "Energies are from the Fermi level, and states are counted down to −12 eV, or −17 for Ba 5p. A shell may have gaps between its marks, so its centre is a mean and needn't be a level. Weight in a distant band can pull a mark far out, and the centre too.", "Densities of states are of both spins, and are converged to about 5%, except beside narrow peaks and in dips. Those at the Fermi level are averaged over about 0.1 eV, so beside a steep edge they take in its tail.", "The rest of the states lies in shells that aren't named, such as most elements' outer s, or in no orbital, as between the atoms. Most metals' empty p shells aren't projected on, so their neighbours' counts and shares take in part of that weight.", "The empty d shell of Ba is projected on for the shares, and not for the counts.", "The d shell of Ba is wide enough to take in part of the neighbours' states, so its weight at the Fermi level can be too high.", "These states are calculated without spin–orbit coupling, which would split Ba 5p."], "structure": {"cell": {"a": 9.577, "b": 4.005, "c": 10.026, "beta": 114.03}, "sites": [["Ba", "2e", 0.0376, 0.25, 0.1772], ["Ba", "2e", 0.6088, 0.25, 0.8585], ["Ba", "2e", 0.8078, 0.25, 0.4378], ["Si", "2e", 0.2308, 0.25, 0.8446], ["Si", "2e", 0.4287, 0.25, 0.449], ["N", "2e", 0.0727, 0.25, 0.6796], ["N", "2e", 0.1809, 0.25, 0.992]], "relaxed_in": "r²SCAN+rVV10", "starting_structure": "a calculated one from the Open Quantum Materials Database"}, "values": {"filled_shells": {"Ba 5p": {"electrons_per_atom": 6.0, "centre_eV": -13.43, "lower_mark_eV": -14.3, "upper_mark_eV": -12.6}, "Si 3p": {"electrons_per_atom": 2.7, "centre_eV": -2.46, "lower_mark_eV": -5.1, "upper_mark_eV": -0.6}, "N 2p": {"electrons_per_atom": 4.5, "centre_eV": -2.88, "lower_mark_eV": -4.9, "upper_mark_eV": -1.4}}, "states_at_the_fermi_level_per_eV_per_atom": 0.21, "mean_states_per_eV_per_atom_in_ranges_from_the_fermi_level": {"−1.5 to 0 eV": 0.34, "−0.3 to 0 eV": 0.29, "0 to 0.3 eV": 0.2, "0 to 1.5 eV": 0.33}, "shares_at_the_fermi_level_percent": {"Ba 5d": 44, "Si 3p": 35, "N 2p": 14, "the rest": 8}, "states_at_the_fermi_level_per_eV_per_atom_of_its_element": {"Ba 5d": 0.21, "Si 3p": 0.26, "N 2p": 0.099}}, "ground_state": {"method": "r²SCAN+rVV10", "program": "our DFT code", "energy_above_hull_meV_per_atom": 150, "magnetic_order": "none"}, "notes_on_the_results": {"notes": ["Within 1.5 eV of the Fermi level the density of states, per eV and atom and averaged over about 0.1 eV, is highest (0.57) at +1.00 eV. Within 1.5 eV of the Fermi level it is lowest (0.091) at −0.50 eV."]}, "run_times": {"this_property": ["Our DFT code, r²SCAN+rVV10 single point with density of states, 2 runs (14 atoms, 144 k-points, 896-point k-mesh for the density of states): 65 s to 2.9 min each on 16 vCPUs (Intel Xeon).", "Of these, the runs added for the analysis of the shells (methods run: r²SCAN+rVV10) used 17 vCPU-minutes.", "Of these, the runs added for the analysis of the Fermi level (methods run: r²SCAN+rVV10) used 46 vCPU-minutes.", "A calculation may also rest on runs that weren't added for it."]}}